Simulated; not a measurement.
{"material": "amorphous SiO₂/largely crystalline HfO₂ with an oxide layer of 75% Rb and 25% Y", "family": "dipole layers between amorphous silica and largely crystalline hafnia", "design": {"dopant": "Rb", "codopant": "Y", "share": 25}, "added_cations_1e14_per_cm2": {"Rb": 5.44, "Y": 1.81}, "method": "Learned potentials made this structure. NEP89 quenched the two films, and PET-MAD relaxed them, and then, with every mass set to 25 u, melted the middle of the stack at 5000 K, held it at 3200 K for 4.5 ps, cooled it to 1400 K in 9 ps and then to 100 K, and relaxed it. r²SCAN at 500 eV (PAW, Γ point, dipole correction) then relaxed it for up to 12 steps, towards 0.12 eV/Å. Atoms tagged 0 stayed where the potentials put them, and those tagged 2 moved as one body. The undoped stacks' and crystalline oxides' values were calculated beforehand in the DFT code, with the same PAW files. A threshold shift is the vacuum step of a blank, which is the same stack with a layer of HfO₂, less this stack's.", "check_against_measurements": "This method missed its check: for six elements, differences between mean shifts were 0.32 V off, where 0.25 was allowed and predicting no change gives 0.44. That supports a large change's direction, and not its size. The other quantities are unchecked. No measured shift was compared for Rb. Measured with Y alone, in other stacks: −0.14 V for 0.1 nm of its oxide, and −0.22 V for 0.7 nm (Zheng et al., IEEE Transactions on Electron Devices, 2022).", "limits": "There is no silicon channel, gate metal or fixed charge, and the layer was put at the interface by hand. The potentials have no explicit long-range electrostatics. PET-MAD's energies favour large dipoles more than r²SCAN's do, so it probably exaggerates differences between layers. The slab's free faces can set its gap. The melt's height is fixed by an assumed volume for each oxide, which the added thickness mostly repeats.", "note": "This is one small glass. Its step scatters from glass to glass by 0.6 to 1.2 V, depending on the layer, so only the mean of many is a prediction. A state's shares are as the DFT code divides it among the atoms, and another division would give other shares.", "zero_of_the_shifts": "The blank only adds HfO₂ to HfO₂, which should shift nothing, yet its vacuum step lies 0.26 ± 0.05 V from that of the stack with no layer, for an unknown cause. So the zero of these shifts is unsure by about that much, and those from the blank were mostly more negative than the measured ones.", "threshold_shift_of_all_cells_V": {"mean": -1.668, "standard_error": 0.107, "cells": 122, "mean_from_the_stack_with_no_layer": -1.406}, "r2SCAN": {"vacuum_step_hafnia_less_silica_eV": 0.186, "slab_gap_eV": 3.925, "highest_filled_state_shares": {"Si": 0.0, "O": 0.96, "Hf": 0.04, "Y": 0.0, "Rb": 0.0}, "lowest_empty_state_shares": {"Si": 0.04, "O": 0.52, "Hf": 0.32, "Y": 0.05, "Rb": 0.06}, "threshold_shift_V": -2.207, "largest_force_left_eV_per_angstrom": 0.112, "dopants": {"Rb": {"effective_coordination_number": 5.46, "oxygen_bond_angstrom": 2.929, "share_of_its_oxygens_on_Si": 0.63, "share_of_its_oxygens_on_Hf": 0.52}, "Y": {"effective_coordination_number": 4.45, "oxygen_bond_angstrom": 2.2, "share_of_its_oxygens_on_Si": 0.56, "share_of_its_oxygens_on_Hf": 0.44}}, "Si_O_Si_bridges": 43, "oxygens_on_one_Si": 10, "O_O_bonds": 0}, "structure_from_the_learned_potentials": {"cell_angstrom": [10.5, 10.5, 29.0], "elements": "Si O O Si O O Si O O O O O O O O O O O Si Si O Si O O O O Si Si O O Si O O Si Si O Si O Si Si O O O O Si Si O O O O O O O Si Si O O O Si Si Si O O Si O O O Si O O O Si O Hf Hf O Hf O O O Hf O O Hf O O O O O O Hf Hf Hf O O O O Hf O Hf Hf O O Hf Hf O O Hf O Hf Hf O Hf O Hf O Hf O O O O O Hf O O Hf O O O Hf O O O O O O O O O O O Hf O Hf Y O O Rb O O Rb Y Rb Rb Rb O O Rb", "tags": "11011001011100100110111101100100010001010000011110010010001101101000101011122212211221222112121122221112122112222112111122112212112121122122111211111111111111", "positions_angstrom": [[3.489, 7.692, 12.809], [3.317, 6.779, 9.553], [6.627, 9.704, 5.227], [1.026, 0.964, 11.283], [7.423, 5.492, 13.763], [6.718, 4.893, 7.421], [4.509, 2.993, 8.134], [5.908, 2.872, 8.951], [7.6, 8.615, 7.519], [2.417, 0.887, 12.101], [4.675, 8.171, 11.771], [8.865, 3.084, 12.825], [5.556, 5.339, 5.084], [1.045, 4.351, 5.744], [3.963, 6.816, 14.015], [8.348, 3.036, 8.084], [1.243, 9.675, 5.358], [7.342, 4.647, 10.063], [8.678, 5.579, 10.225], [0.204, 8.68, 6.134], [6.336, 10.14, 11.404], [9.384, 1.7, 13.432], [2.717, 9.053, 13.285], [0.804, 7.624, 9.979], [4.457, 6.346, 7.203], [10.295, 0.833, 12.342], [1.956, 6.581, 10.442], [7.862, 9.688, 6.304], [9.864, 2.401, 6.047], [9.798, 4.467, 9.841], [4.021, 10.445, 8.243], [7.293, 3.114, 5.636], [2.915, 6.08, 5.11], [0.728, 3.749, 9.624], [3.371, 5.82, 8.266], [4.822, 3.277, 6.554], [7.117, 3.914, 8.664], [0.832, 10.31, 10.113], [1.555, 5.878, 6.0], [5.427, 9.068, 10.646], [3.652, 4.265, 8.683], [3.831, 10.454, 5.123], [1.917, 5.953, 7.581], [3.85, 1.557, 8.333], [6.113, 4.17, 6.082], [3.107, 0.143, 13.444], [6.461, 8.135, 9.786], [8.736, 6.359, 11.604], [4.295, 9.789, 9.684], [1.891, 1.73, 5.976], [5.171, 9.845, 7.262], [4.7, 0.389, 13.432], [8.015, 0.734, 6.792], [0.844, 2.901, 6.481], [8.303, 6.723, 13.176], [9.223, 9.119, 5.626], [2.683, 10.059, 7.408], [0.941, 3.118, 8.094], [0.166, 9.001, 9.373], [7.883, 8.141, 9.026], [2.395, 0.167, 5.921], [1.646, 4.974, 10.234], [9.052, 9.11, 9.678], [8.362, 2.306, 6.613], [2.366, 6.804, 11.968], [4.749, 7.971, 5.204], [0.517, 7.113, 5.743], [4.431, 6.442, 5.589], [8.562, 6.666, 9.017], [0.293, 8.938, 7.741], [0.923, 2.443, 10.572], [5.069, 9.499, 5.663], [5.581, 1.302, 17.767], [0.838, 9.152, 19.827], [6.45, 9.917, 17.301], [3.753, 9.084, 22.097], [4.871, 7.336, 22.386], [6.236, 0.333, 23.858], [4.735, 8.945, 17.884], [3.752, 5.589, 22.098], [4.868, 0.334, 22.383], [2.499, 2.214, 18.166], [10.374, 3.933, 20.123], [7.534, 9.078, 23.487], [3.753, 2.087, 22.095], [7.304, 0.029, 19.356], [9.004, 5.582, 22.098], [6.28, 2.079, 21.9], [8.678, 0.328, 23.908], [6.168, 9.615, 15.381], [6.56, 9.936, 13.46], [2.286, 9.083, 23.49], [1.235, 2.362, 19.705], [3.429, 3.836, 23.91], [2.226, 5.733, 17.871], [2.384, 4.089, 19.813], [8.678, 3.827, 23.907], [4.868, 3.837, 22.383], [8.683, 7.33, 23.914], [7.531, 2.078, 23.484], [8.971, 0.713, 18.587], [10.226, 2.143, 14.763], [10.385, 2.311, 18.071], [2.283, 2.085, 23.486], [5.835, 5.512, 19.672], [0.987, 3.835, 23.859], [9.005, 9.078, 22.097], [3.972, 9.022, 19.626], [7.471, 8.118, 17.627], [10.122, 7.33, 22.389], [10.118, 3.83, 22.384], [1.034, 9.073, 21.906], [7.534, 5.579, 23.487], [10.156, 5.873, 18.13], [1.251, 5.799, 19.617], [3.435, 7.337, 23.916], [3.299, 4.125, 17.819], [2.245, 7.641, 19.747], [8.512, 4.134, 16.519], [7.773, 5.616, 19.188], [6.282, 9.076, 21.902], [6.241, 7.33, 23.86], [6.053, 1.722, 19.605], [5.249, 3.668, 20.206], [6.237, 3.833, 23.858], [2.283, 5.585, 23.49], [4.792, 0.274, 20.311], [1.03, 2.078, 21.902], [7.906, 2.539, 19.09], [8.897, 7.326, 18.661], [6.281, 5.58, 21.901], [10.422, 0.53, 20.211], [1.031, 5.579, 21.904], [2.35, 10.185, 19.218], [2.78, 3.665, 15.947], [3.429, 0.336, 23.908], [9.003, 2.078, 22.094], [8.267, 0.377, 16.838], [0.992, 7.33, 23.865], [0.988, 0.335, 23.859], [10.19, 7.334, 20.288], [9.036, 4.044, 18.37], [4.961, 7.24, 20.232], [10.119, 0.329, 22.384], [9.204, 4.463, 14.514], [8.085, 0.706, 13.688], [9.688, 6.574, 14.039], [6.3, 2.529, 15.486], [2.387, 0.617, 14.803], [9.957, 9.144, 18.344], [9.729, 9.172, 15.135], [1.504, 1.987, 16.157], [3.292, 4.247, 13.179], [5.982, 6.649, 15.768], [2.68, 8.02, 16.178], [5.091, 5.024, 17.904], [7.615, 8.192, 13.281], [8.102, 1.392, 10.47]]}, "structure_after_r2SCAN": {"cell_angstrom": [10.5, 10.5, 29.0], "elements": "Si O O Si O O Si O O O O O O O O O O O Si Si O Si O O O O Si Si O O Si O O Si Si O Si O Si Si O O O O Si Si O O O O O O O Si Si O O O Si Si Si O O Si O O O Si O O O Si O Hf Hf O Hf O O O Hf O O Hf O O O O O O Hf Hf Hf O O O O Hf O Hf Hf O O Hf Hf O O Hf O Hf Hf O Hf O Hf O Hf O O O O O Hf O O Hf O O O Hf O O O O O O O O O O O Hf O Hf Y O O Rb O O Rb Y Rb Rb Rb O O Rb", "tags": "11011001011100100110111101100100010001010000011110010010001101101000101011122212211221222112121122221112122112222112111122112212112121122122111211111111111111", "positions_angstrom": [[3.496, 7.632, 12.78], [3.305, 6.771, 9.551], [6.627, 9.704, 5.227], [1.025, 0.924, 11.253], [7.405, 5.413, 13.629], [6.718, 4.893, 7.421], [4.509, 2.993, 8.134], [5.906, 2.874, 8.947], [7.6, 8.615, 7.519], [2.42, 0.839, 12.052], [4.674, 8.093, 11.724], [8.842, 3.003, 12.743], [5.556, 5.339, 5.084], [1.045, 4.351, 5.744], [3.973, 6.757, 13.979], [8.348, 3.036, 8.084], [1.243, 9.675, 5.358], [7.338, 4.648, 10.06], [8.688, 5.563, 10.196], [0.204, 8.68, 6.134], [6.339, 10.083, 11.345], [9.372, 1.636, 13.378], [2.716, 8.997, 13.209], [0.794, 7.591, 9.967], [4.457, 6.346, 7.203], [10.282, 0.767, 12.284], [1.946, 6.549, 10.439], [7.862, 9.688, 6.304], [9.864, 2.401, 6.047], [9.792, 4.436, 9.82], [4.021, 10.445, 8.243], [7.293, 3.114, 5.636], [2.915, 6.08, 5.11], [0.724, 3.723, 9.626], [3.371, 5.82, 8.266], [4.822, 3.277, 6.554], [7.117, 3.914, 8.664], [0.832, 10.281, 10.074], [1.555, 5.878, 6.0], [5.42, 9.005, 10.616], [3.652, 4.265, 8.683], [3.831, 10.454, 5.123], [1.917, 5.953, 7.581], [3.85, 1.557, 8.333], [6.113, 4.17, 6.082], [3.108, 0.079, 13.39], [6.449, 8.066, 9.751], [8.786, 6.368, 11.55], [4.288, 9.747, 9.662], [1.891, 1.73, 5.976], [5.171, 9.845, 7.262], [4.695, 0.332, 13.358], [8.015, 0.734, 6.792], [0.844, 2.901, 6.481], [8.296, 6.664, 13.122], [9.223, 9.119, 5.626], [2.683, 10.059, 7.408], [0.941, 3.118, 8.094], [0.156, 8.967, 9.372], [7.881, 8.098, 9.014], [2.395, 0.167, 5.921], [1.642, 4.948, 10.216], [9.043, 9.064, 9.679], [8.362, 2.306, 6.613], [2.352, 6.752, 11.961], [4.749, 7.971, 5.204], [0.517, 7.113, 5.743], [4.431, 6.442, 5.589], [8.571, 6.628, 8.964], [0.293, 8.938, 7.741], [0.922, 2.41, 10.556], [5.069, 9.499, 5.663], [5.536, 1.172, 17.667], [0.797, 8.999, 19.704], [6.405, 9.785, 17.211], [3.709, 8.931, 21.978], [4.827, 7.183, 22.267], [6.192, 0.18, 23.74], [4.716, 8.787, 17.793], [3.708, 5.436, 21.979], [4.824, 0.182, 22.264], [2.469, 2.057, 18.103], [10.313, 3.791, 20.003], [7.49, 8.925, 23.368], [3.709, 1.934, 21.977], [7.274, -0.121, 19.229], [8.96, 5.429, 21.979], [6.236, 1.926, 21.781], [8.634, 0.176, 23.79], [6.107, 9.498, 15.282], [6.565, 9.866, 13.417], [2.242, 8.93, 23.372], [1.175, 2.22, 19.611], [3.385, 3.683, 23.791], [2.2, 5.562, 17.778], [2.329, 3.945, 19.735], [8.634, 3.674, 23.789], [4.824, 3.684, 22.265], [8.639, 7.177, 23.796], [7.487, 1.925, 23.366], [8.942, 0.57, 18.461], [10.236, 2.094, 14.679], [10.347, 2.174, 17.944], [2.239, 1.932, 23.367], [5.816, 5.372, 19.581], [0.943, 3.682, 23.741], [8.961, 8.925, 21.978], [3.932, 8.865, 19.528], [7.455, 7.994, 17.489], [10.078, 7.177, 22.27], [10.074, 3.677, 22.266], [0.99, 8.92, 21.788], [7.489, 5.426, 23.368], [10.115, 5.716, 17.989], [1.203, 5.648, 19.513], [3.391, 7.184, 23.798], [3.3, 3.974, 17.789], [2.198, 7.475, 19.655], [8.437, 4.0, 16.41], [7.739, 5.475, 19.066], [6.238, 8.923, 21.784], [6.197, 7.177, 23.741], [6.021, 1.576, 19.504], [5.192, 3.516, 20.069], [6.193, 3.68, 23.739], [2.239, 5.432, 23.371], [4.748, 0.124, 20.19], [0.986, 1.926, 21.783], [7.867, 2.391, 18.978], [8.868, 7.174, 18.516], [6.237, 5.427, 21.783], [10.386, 0.382, 20.086], [0.987, 5.426, 21.785], [2.309, 9.998, 19.06], [2.836, 3.509, 15.895], [3.385, 0.183, 23.79], [8.959, 1.924, 21.975], [8.217, 0.254, 16.719], [0.948, 7.176, 23.746], [0.943, 0.182, 23.74], [10.126, 7.186, 20.156], [8.985, 3.89, 18.263], [4.924, 7.086, 20.114], [10.075, 0.176, 22.266], [9.161, 4.385, 14.452], [8.086, 0.634, 13.639], [9.652, 6.502, 14.02], [6.19, 2.47, 15.442], [2.371, 0.526, 14.741], [9.937, 9.002, 18.199], [9.759, 9.102, 15.082], [1.5, 1.885, 16.11], [3.341, 4.188, 13.196], [5.986, 6.502, 15.708], [2.65, 7.863, 16.16], [5.07, 4.912, 17.807], [7.604, 8.13, 13.215], [8.083, 1.369, 10.456]]}, "run_times": ["melt and quench of 2 cells with the learned potential PET-MAD, 64 runs (158 atoms): 3,027 to 5,849 s each on 4 vCPUs (AMD EPYC).", "r²SCAN relaxation, 123 runs (158 atoms): 144 to 1,060 s each on 16 vCPUs (AMD EPYC, Intel Xeon).", "HSE06 single point, 4 runs (158 atoms): 428 to 952 s each on 16 vCPUs (AMD EPYC, Intel Xeon)."]}